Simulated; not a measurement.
{"formula": "Hf2PdAu3", "space_group": "P4mm", "property": "relaxed structure and formation energy", "method": {"name": "r²SCAN", "program": "our DFT code", "known_error": "On alloys and other crystals with few anions or none in our tests, it missed measured formation enthalpies by 0.05 eV per atom and volumes by 1.5% on average. Its competing phases and elements may have used any of our builds. Put on one zero, their energies agreed within 0.13 meV per atom in nine of ten, but about one magnetic run in fifty ended in another state."}, "notes": ["A learned potential took the relaxation's first steps, and DFT finished it. No distortion of lower symmetry was looked for, except any that an order of spins or orbitals brings, so the crystal may be unstable against one.", "The values with spin–orbit coupling rest on a further run, with no atom moved. All the others leave it out. In our tests on six compounds, our DFT code and VASP differed by 0.01 eV per atom on average in the coupling's effect on the formation energy.", "The hull is built from a list of measured and predicted phases of these elements, in the same method. Most of those were relaxed by a learned potential and then loosely by DFT, which in a few left the potential's cell as it was.", "In our tests the cohesive energies of 22 transition metals missed by 0.4 eV per atom on average, and a compound carries its elements' errors in proportion.", "The states at the Fermi level are averaged over about 0.1 eV.", "A label such as Hf1 counts that element's sites, in the structure's order.", "The formation energy is relative to hcp Hf, fcc Pd (ferromagnetic in r²SCAN, unlike the real metal; the moments lower that metal by about 10 meV per Pd atom) and fcc Au.", "Our list of phases has no other structure of this formula, so none was compared."], "structure": {"cell": {"a": 3.523, "c": 8.665}, "sites": [["Hf", "1a", 0, 0, 0], ["Hf", "1b", 0.5, 0.5, 0.4899], ["Pd", "1a", 0, 0, 0.3315], ["Au", "1a", 0, 0, 0.6591], ["Au", "1b", 0.5, 0.5, 0.1642], ["Au", "1b", 0.5, 0.5, 0.8303]], "relaxed_in": "r²SCAN", "before_relaxation": {"source": "a calculated one from the Open Quantum Materials Database", "space_group": "P4mm", "cell": {"a": 3.545, "c": 8.736}, "sites": [["Hf", "1a", 0, 0, 0], ["Hf", "1b", 0.5, 0.5, 0.4894], ["Pd", "1a", 0, 0, 0.3318], ["Au", "1a", 0, 0, 0.6589], ["Au", "1b", 0.5, 0.5, 0.1636], ["Au", "1b", 0.5, 0.5, 0.8304]]}}, "values": {"formation_energy_eV_per_atom": -0.725, "energy_above_hull_meV_per_atom": 0, "cohesive_energy_eV_per_atom": 5.24, "band_gap_eV": 0.0, "states_at_fermi_level_per_eV_per_atom": 0.23, "unenhanced_sommerfeld_coefficient_mJ_per_K2_per_mol_of_atoms": 0.54, "density_g_per_cm3": 16.28, "volume_Å3_per_atom": 17.92, "magnetic_order": "none", "formation_energy_with_spin_orbit_eV_per_atom": -0.755, "band_gap_with_spin_orbit_eV": 0.0, "states_at_fermi_level_with_spin_orbit_per_eV_per_atom": 0.22, "dimensions_of_bonding": 3, "is_polar": true, "nearest_neighbours_Å": {"Hf–Au": 2.82, "Pd–Au": 2.84}, "neighbours": {"Hf1": "9 Au (4 at 2.87, 4 at 2.89 and 1 at 2.95 Å), 1 Pd at 2.87 Å and 4 Hf at 3.52 Å", "Hf2": "6 Au (1 at 2.82, 4 at 2.89 and 1 at 2.95 Å), 4 Pd at 2.84 Å and 4 Hf at 3.52 Å", "Pd": "5 Au (1 at 2.84 and 4 at 2.88 Å) and 5 Hf (4 at 2.84 and 1 at 2.87 Å)", "Au1": "1 Pd at 2.84 Å, 5 Hf (4 at 2.89 and 1 at 2.95 Å) and 4 Au at 2.90 Å", "Au2": "5 Hf (1 at 2.82 and 4 at 2.87 Å), 4 Pd at 2.88 Å and 1 Au at 2.89 Å", "Au3": "5 Hf (4 at 2.89 and 1 at 2.95 Å) and 5 Au (1 at 2.89 and 4 at 2.90 Å)"}, "shortest_distances_of_other_pairs_Å": {"Pd–Pd": 3.52}, "lowest_mixture_of_other_formulas": [{"formula": "HfAu2", "space_group": "I4/mmm", "share_of_atoms": 0.5, "formation_energy_eV_per_atom": -0.596, "structure_is_from": "the Materials Project"}, {"formula": "HfPdAu", "space_group": "I4mm", "share_of_atoms": 0.5, "formation_energy_eV_per_atom": -0.807, "structure_is_from": "OQMD"}], "energy_above_that_mixture_meV_per_atom": -23}, "notes_on_the_results": {"notes": ["The relaxed crystal is itself among the listed phases, one from OQMD.", "No lower state came from starting with parallel or opposed spins."]}, "run_times": {"relaxation_and_ground_state": ["The learned potential PET-MAD, first guess at the structure, which DFT may not use (6 atoms): 13 s on 4 vCPUs (AMD EPYC).", "Our DFT code, r²SCAN single point, 12 runs: from 10 s (6 atoms, 294 k-points, light settings) to 52 s (12 atoms, 144 k-points, spin-polarised, light settings) on 4 vCPUs (AMD EPYC), summing to 4.3 min.", "Our DFT code, r²SCAN relaxation (6 atoms, 384 k-points, 4 steps): 20 s on 4 vCPUs (AMD EPYC).", "Our DFT code, r²SCAN single point with band energies (6 atoms, 384 k-points, bands at 205 k-points): 30 s on 4 vCPUs (AMD EPYC).", "Our DFT code, r²SCAN single point with density of states (6 atoms, 216 k-points, 1,728-point k-mesh for the density of states): 36 s on 4 vCPUs (AMD EPYC).", "Our DFT code, r²SCAN+SOC single point with density of states (6 atoms, 216 k-points, 1,728-point k-mesh for the density of states): 21 s on 16 vCPUs (AMD EPYC).", "Together these used 29 vCPU-minutes."]}}